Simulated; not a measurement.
{"formula": "Ta4FeP", "space_group": "P4/mcc", "property": "surface energy and work function", "of": {"face": "(1 1 0)", "terminations": ["Ta, with FeP at 0.76 Å beneath it as cut", "2 Ta, with Ta at 1.42 Å beneath it as cut"]}, "method": {"name": "r²SCAN on a slab", "program": "dft", "known_error": "In our r²SCAN tests on four faces of Fe and Ni, work functions were 0.25 to 1.0 eV too low, and Fe's mean surface energy matched measurement; other magnets' are untested."}, "notes": ["The slab was started in the crystal's magnetic order, and no other was tried at the face.", "The surface stress is rough: in our test on one face of a metal, it went from 0.8 to 1.9 N/m with the mesh and the thickness.", "The moments are sizes, for each element's outermost atoms, however deep those lie. Each is within a sphere whose radius is about 0.4 of its atom's shortest bond, so a change in that bond at the face changes the value by that alone.", "The cut breaks 41.8 Ta–Ta (2.83 to 3.30 Å), 9.3 Ta–Fe (2.59 Å) and 9.3 Ta–P (2.64 Å) bonds per nm², for the two new faces together.", "The slab's two sides differ, so its energy and stress are their means, and any pair of numbers is in the order of the terminations.", "The slab is bare and stoichiometric. A learned potential (PET-OMat) chose its cut and starting positions, from which r²SCAN relaxed it, with its middle held. A reconstruction may have been missed, and no other thickness was tried.", "The values leave out spin–orbit coupling.", "The remaining notes are on the crystal's structure and ground state.", "A real form can lie above another if it is made at high pressure or temperature. DFT can also misrank two forms, as r²SCAN puts rutile above anatase, and hcp Co above bcc.", "r²SCAN puts the magnetic metals Cr, Fe and Co too low in energy beside many of their compounds, so one that has been made can seem unstable, most of all where that element is among its competing phases.", "r²SCAN can give a metal moments that are too large, or that the real one lacks, and can choose the wrong order."], "caution": "Some of these results are doubtful; see the notes after them.", "values": {"mean_surface_energy_J_per_m2": 2.87, "work_function_eV": [3.89, 4.13], "mean_tensile_surface_stress_averaged_over_directions_N_per_m": -0.1, "outer_atoms_move_out_from_slab_middle_A": [{"Ta": -0.28}, {"Ta": {"least": -0.29, "greatest": -0.19}}], "moment_within_spheres_of_topmost_atoms_μB": [{"Fe": 2.43}, {"Fe": 0.2}], "their_moment_within_spheres_in_the_crystal_μB": [{"Fe": 1.39}, {"Fe": 1.39}]}, "structure": {"cell": {"a": 6.153, "c": 4.949}, "sites": [["Ta", "8m", 0.159, 0.3335, 0], ["Fe", "2a", 0, 0, 0.25], ["P", "2c", 0.5, 0.5, 0.25]], "relaxed_in": "r²SCAN", "starting_structure": "a calculated one from the Materials Project", "slab": {"atoms": 48, "thickness_A": 17.4, "surface_cell": {"a": 4.95, "b": 8.7, "gamma": 90.0}}}, "ground_state": {"method": "r²SCAN", "program": "dft", "energy_above_hull_meV_per_atom": 148, "magnetic_order": "antiferromagnetic", "kind_of_order_is_decided_in_this_method": false}, "notes_on_the_results": {"notes": ["The final run, on a finer mesh than the relaxation's, leaves forces of up to 0.13 eV/Å, so the moves are rough.", "Another cut of this face gives 2.91 J/m².", "The remaining notes are on the crystal's structure and ground state.", "The crystal lies 148 meV per atom above another structure of this formula, one from our own calculations in space group P4/nbm.", "The magnetic order is undecided, since the lowest states are too close to rank with confidence."]}, "run_times": {"this_property": ["The learned potential PET-OMat, first guess at the structure, which DFT may not use (24 atoms): 8 s on 4 vCPUs (AMD EPYC).", "The learned potential PET-OMat, screening and relaxations of candidate slabs, 4 runs: from 10 s (at most 115 atoms) to 1.9 min (at most 96 atoms, 8 faces) on 16 vCPUs, summing to 4.0 min.", "r²SCAN relaxation in a fixed cell, 7 runs (spin-polarised, cell with vacuum): from 2.8 min (48 atoms, 24 k-points, 7 steps) to 14 min (72 atoms, 25 k-points, 7 steps) on 16 vCPUs (AMD EPYC), summing to 39 min.", "r²SCAN single point, 9 runs: from 44 s (24 atoms, 686 k-points, spin-polarised) to 11 min (72 atoms, 49 k-points, spin-polarised, cell with vacuum) on 16 vCPUs (AMD EPYC), summing to 32 min.", "Together these used 20 vCPU-hours.", "These runs were for 6 cuts of its faces together."]}}